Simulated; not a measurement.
{"formula": "Ce3Al", "space_group": "P6_3/mmc", "property": "the elastic constants, and the bulk, shear and Young's moduli, in HSE06+D3", "method": {"name": "small strains in HSE06, starting from the crystal as relaxed in HSE06+D3", "program": "dft", "run_in": "HSE06+D3", "in_general": "The crystal is relaxed in HSE06, with D3 dispersion if its ground state is in HSE06+D3 or has layers, chains or molecules, and strained slightly along each independent direction, in its magnetic order. Each cell's atoms are relaxed on a coarse k-mesh, and r²SCAN's change of stress on a fine one corrects for that, except in magnetic, correlated or nearly gapless insulators. The moduli are Hill's means at 0 K. The DFT code relaxes the crystal and each strained cell's atoms, and gives the stresses. Our own scripts combine them and fit the constants."}, "values": {"bulk_modulus_in_HSE06+D3_in_GPa": null, "shear_modulus_in_HSE06+D3_in_GPa": null, "Young's_modulus_in_HSE06+D3_in_GPa": null}, "structure": {"cell": {"a": 6.931, "c": 5.294}, "sites": [["Ce", "6h", 0.8207, 0.6414, 0.25], ["Al", "2c", "1/3", "2/3", 0.25]], "relaxed_in": "HSE06+D3", "starting_structure": "a measured one from the Crystallography Open Database"}, "notes_on_the_results": {"notes": ["There are no elastic constants in HSE06+D3. The strained cells are first relaxed in r²SCAN+rVV10, from HSE06+D3's structure. There a strain of about 2% moves atoms by up to 0.31 Å, too far for the stresses to be taken as linear in it, and one cell gains 6 meV per atom by that. So in that functional, and at that lattice, the crystal is very soft along that motion, or unstable. Atoms of the site Ce move furthest, one of them roughly along a, under the strain ε₁ = +0.5%, ε₂ = +1.5%, ε₄ = +1.5%, ε₅ = −2.6%, ε₆ = +1.7% (x along a and y in the plane of a and b)."]}, "run_times": {"this_calculation": ["r²SCAN+rVV10 relaxation in a fixed cell for the elastic constants, 7 runs (8 atoms, 1,300 k-points, spin-polarised): from 38 s (1 step) to 72 min (16 steps) on 16 vCPUs, summing to 2.4 h."]}}